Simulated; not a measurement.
{"material": "amorphous Al₂Mg₂O₅ on InSb", "family": "amorphous insulators on silicon, germanium and other cubic channels", "design": {"channel": "InSb", "host": "Mg", "guest": "Al", "share": 0.5, "nitrogen": 0}, "what": "one periodic stack of amorphous Al₂Mg₂O₅ and InSb(001), with two interfaces", "formula": "Al50In48Mg50O137Sb40", "method": "A stack is periodic, with two abrupt interfaces on InSb(001), and has no native oxide, interlayer, hydrogen or fixed charge. Both of the channel's faces end in In. The insulator has just enough extra anions to take the electrons of the faces' cut bonds. The insulator was melted and quenched between the faces by the learned potential PET-MAD, with every mass set to 25 u, under restraints that keep the channel whole, its back bonds free of anions, the anions apart and the film unpolarised. Then r²SCAN relaxed it for up to about eight steps at one k-point, with the channel's inner planes held, and lined up the two sides by the potentials at their atoms. The insulator's edges are medians over 6 cells of the glass alone, which PET-MAD quenched and r²SCAN relaxed. They are from PBE0 with 1/ε∞ of exact exchange, in one snapshot of PET-MAD's zero-point and 300 K vibrations. The channel's edges are HSE06's at r²SCAN's lattice, with the valence edge raised as spin–orbit coupling raises r²SCAN's. The code is our DFT code, but for the channel's lattice and spin–orbit shift and the glass's ε∞, which are VASP's.", "check_against_measurements": {"summary": "This method failed its check, against internal photoemission from one group on 12 channels and photoemission from seven groups on silicon. Between channels, a change in the insulator's conduction edge over the channel's valence edge was 0.68 eV off (root mean square), where 0.5 was allowed and predicting no change gives 0.70. A change of insulator was 0.69 eV off for electrons, against 0.64, and 0.87 for holes, against 0.92. Without silica, both were about twice as far off as predicting no change. Against internal photoemission, the conduction edges of insulators other than silica lay 0.5 eV too low on silicon, on average, and 0.5 eV too high on germanium. Barriers for holes were 0.7 eV too high on average, and Al₂O₃'s and HfO₂'s on silicon 0.9 to 2.3 eV too high. Nine of the alloy channels weren't compared, SiGe among them. The channel's gap, which the barrier for electrons subtracts, is unchecked, as are the density, the permittivity and the bonds.", "properties": {}}, "caveats": ["The potential feels no long-range field, and it sets where the ions near the interface end up, and so the interface's dipole. Melting eight pairs again in r²SCAN moved their mean barriers by up to 0.7 eV, and the standard errors leave that out.", "A stack has a gap if r²SCAN gives it over 0.3 eV at its one k-point. The others are averaged in, and the mean is unsound if they are the majority.", "By our own rule, a cell is partly crystallised if its cations' strongest Bragg peak is over half a perfect crystal's. Glassy ones have 0.15 to 0.4 of it, and some lie between.", "The hybrid's gaps of these glasses can miss those of real films by about 2 eV either way. Silica's is 9.9 eV against a measured 8.9 (Afanas'ev and Stesmans, 2000)."], "caution": "Some of these results are doubtful; see the notes after them.", "against_photoemission": "This very pair wasn't compared. In the check's Al₂O₃ on InSb, the insulator's conduction edge over the channel's valence edge is 0.12 eV above one group's measured value, and the barrier for holes is 0.94 eV above what follows from that group's gap of the insulator. This design may miss by another amount.", "this_stack": {"electron_barrier_ev": 3.495, "hole_barrier_ev": 3.083, "r2scan_gap_at_one_k_point_ev": 0.925}, "mean_of_all_stacks": {"electron_barrier_ev": 3.139, "hole_barrier_ev": 3.437, "percent_with_a_gap": 90.0}, "partly_crystallised": false, "strongest_bragg_peak_of_the_cations": 0.158, "mean_atom_of_the_channel_faces": {"bonds_to_insulator_anions": 2.188, "bonds_to_insulator_cations": 0.688, "bonds_along_the_face": 0.0, "share_with_under_four_bonds": 0.062}, "largest_force_left_ev_angstrom": 0.379, "quench_ps": 14.1, "structure_from_learned_potential": {"lattice_angstrom": [[13.113, 0.0, 0.0], [0.0, 13.113, 0.0], [0.0, 0.0, 34.874]], "sites_fractional": [["In", 0.9729, 0.9929, 0.4554], ["In", 0.3047, 0.3102, 0.4663], ["In", 0.028, 0.495, 0.4816], ["In", 0.2404, 0.7262, 0.4705], ["In", 0.4469, 0.979, 0.4778], ["In", 0.7517, 0.2998, 0.4667], ["In", 0.5286, 0.5401, 0.4796], ["In", 0.7362, 0.7089, 0.452], ["Sb", 0.1332, 0.3809, 0.4249], ["Sb", 0.3783, 0.133, 0.4257], ["Sb", 0.1311, 0.8738, 0.425], ["Sb", 0.3843, 0.6251, 0.4227], ["Sb", 0.612, 0.3984, 0.4216], ["Sb", 0.8649, 0.1506, 0.4224], ["Sb", 0.6141, 0.8788, 0.4299], ["Sb", 0.8999, 0.607, 0.4177], ["In", 0.005, 0.256, 0.3757], ["In", 0.2528, 0.0032, 0.3769], ["In", 0.0022, 0.7517, 0.3754], ["In", 0.2548, 0.5057, 0.3759], ["In", 0.5068, 0.2523, 0.3759], ["In", 0.7442, 0.9993, 0.379], ["In", 0.5018, 0.7559, 0.3765], ["In", 0.7554, 0.5038, 0.3747], ["Sb", 0.125, 0.125, 0.329], ["Sb", 0.375, 0.375, 0.329], ["Sb", 0.125, 0.625, 0.329], ["Sb", 0.375, 0.875, 0.329], ["Sb", 0.625, 0.125, 0.329], ["Sb", 0.875, 0.375, 0.329], ["Sb", 0.625, 0.625, 0.329], ["Sb", 0.875, 0.875, 0.329], ["In", 0.0, 0.0, 0.282], ["In", 0.25, 0.25, 0.282], ["In", 0.0, 0.5, 0.282], ["In", 0.25, 0.75, 0.282], ["In", 0.5, 0.0, 0.282], ["In", 0.75, 0.25, 0.282], ["In", 0.5, 0.5, 0.282], ["In", 0.75, 0.75, 0.282], ["Sb", 0.125, 0.375, 0.235], ["Sb", 0.375, 0.125, 0.235], ["Sb", 0.125, 0.875, 0.235], ["Sb", 0.375, 0.625, 0.235], ["Sb", 0.625, 0.375, 0.235], ["Sb", 0.875, 0.125, 0.235], ["Sb", 0.625, 0.875, 0.235], ["Sb", 0.875, 0.625, 0.235], ["In", 0.0, 0.25, 0.188], ["In", 0.25, 0.0, 0.188], ["In", 0.0, 0.75, 0.188], ["In", 0.25, 0.5, 0.188], ["In", 0.5, 0.25, 0.188], ["In", 0.75, 0.0, 0.188], ["In", 0.5, 0.75, 0.188], ["In", 0.75, 0.5, 0.188], ["Sb", 0.125, 0.125, 0.141], ["Sb", 0.375, 0.375, 0.141], ["Sb", 0.125, 0.625, 0.141], ["Sb", 0.375, 0.875, 0.141], ["Sb", 0.625, 0.125, 0.141], ["Sb", 0.875, 0.375, 0.141], ["Sb", 0.625, 0.625, 0.141], ["Sb", 0.875, 0.875, 0.141], ["In", 0.995, 0.0063, 0.0974], ["In", 0.249, 0.2521, 0.0945], ["In", 0.9959, 0.5019, 0.0927], ["In", 0.257, 0.7385, 0.0944], ["In", 0.5061, 0.9974, 0.0946], ["In", 0.753, 0.248, 0.0949], ["In", 0.4824, 0.5185, 0.0947], ["In", 0.7434, 0.7541, 0.0942], ["Sb", 0.1136, 0.3619, 0.0449], ["Sb", 0.3897, 0.1367, 0.0517], ["Sb", 0.1284, 0.8793, 0.058], ["Sb", 0.3554, 0.6176, 0.0376], ["Sb", 0.6238, 0.391, 0.0581], ["Sb", 0.8846, 0.1285, 0.0469], ["Sb", 0.6189, 0.8713, 0.0439], ["Sb", 0.8688, 0.6323, 0.0449], ["In", 0.0389, 0.2024, 0.9954], ["In", 0.2507, 0.011, 0.0153], ["In", 0.9898, 0.7841, 0.011], ["In", 0.249, 0.4373, 0.9909], ["In", 0.4929, 0.2893, 0.0092], ["In", 0.7803, 0.9789, 0.0059], ["In", 0.4375, 0.7994, 0.0027], ["In", 0.7128, 0.526, 0.0057], ["Al", 0.3548, 0.7223, 0.7506], ["O", 0.601, 0.6374, 0.6778], ["O", 0.827, 0.7124, 0.5022], ["Mg", 0.3484, 0.306, 0.9246], ["O", 0.136, 0.5868, 0.8033], ["O", 0.4327, 0.7715, 0.8628], ["O", 0.6933, 0.9859, 0.7626], ["Mg", 0.5851, 0.5296, 0.7205], ["O", 0.7345, 0.851, 0.6619], ["Mg", 0.1438, 0.6739, 0.6299], ["O", 0.9829, 0.8209, 0.6119], ["O", 0.5738, 0.4214, 0.8933], ["O", 0.6238, 0.12, 0.9039], ["Mg", 0.9389, 0.6945, 0.6586], ["O", 0.5362, 0.6853, 0.5168], ["O", 0.9744, 0.8102, 0.822], ["Al", 0.5301, 0.1913, 0.6933], ["O", 0.809, 0.6665, 0.6274], ["O", 0.7696, 0.6754, 0.8391], ["Al", 0.8056, 0.9613, 0.6555], ["Mg", 0.1044, 0.07, 0.9293], ["O", 0.0592, 0.3662, 0.6656], ["O", 0.6234, 0.3616, 0.7915], ["O", 0.2254, 0.0138, 0.9002], ["O", 0.1461, 0.9866, 0.7649], ["Al", 0.3116, 0.4958, 0.6218], ["Mg", 0.8644, 0.5566, 0.8354], ["O", 0.8888, 0.706, 0.7105], ["Al", 0.9572, 0.8621, 0.9339], ["Mg", 0.5312, 0.2358, 0.602], ["Al", 0.2808, 0.2547, 0.6205], ["Mg", 0.8679, 0.7432, 0.5861], ["O", 0.4228, 0.8202, 0.5653], ["Mg", 0.0331, 0.0648, 0.7843], ["Al", 0.5981, 0.608, 0.5539], ["Mg", 0.1297, 0.6783, 0.7181], ["O", 0.7271, 0.5731, 0.5573], ["Mg", 0.5456, 0.8463, 0.9039], ["Al", 0.6115, 0.3916, 0.6631], ["O", 0.6788, 0.9093, 0.9003], ["Al", 0.4265, 0.4122, 0.5409], ["O", 0.7528, 0.2118, 0.8239], ["Mg", 0.7803, 0.5261, 0.6076], ["O", 0.3132, 0.6657, 0.5204], ["Mg", 0.8446, 0.5795, 0.729], ["O", 0.7313, 0.0769, 0.964], ["O", 0.4055, 0.671, 0.7935], ["O", 0.1176, 0.4444, 0.5339], ["O", 0.1201, 0.6372, 0.5753], ["O", 0.0842, 0.1008, 0.7062], ["O", 0.5824, 0.3029, 0.9604], ["O", 0.1064, 0.6365, 0.4976], ["Mg", 0.0672, 0.3328, 0.9083], ["O", 0.7429, 0.4355, 0.9584], ["Mg", 0.031, 0.5384, 0.9065], ["O", 0.9537, 0.4265, 0.925], ["Al", 0.173, 0.8602, 0.7749], ["Al", 0.2351, 0.4958, 0.9], ["O", 0.5105, 0.0764, 0.6693], ["O", 0.3941, 0.1744, 0.8939], ["O", 0.898, 0.4218, 0.5982], ["O", 0.2691, 0.6117, 0.8697], ["Al", 0.7533, 0.1841, 0.5557], ["O", 0.495, 0.7637, 0.9496], ["O", 0.7164, 0.0457, 0.6782], ["Mg", 0.4798, 0.9561, 0.5797], ["O", 0.7791, 0.2986, 0.905], ["Mg", 0.7144, 0.6961, 0.7848], ["Al", 0.0333, 0.5482, 0.7723], ["O", 0.1257, 0.4506, 0.8732], ["O", 0.3535, 0.9645, 0.6125], ["Al", 0.636, 0.0325, 0.7204], ["Mg", 0.0366, 0.8825, 0.6611], ["Al", 0.6112, 0.4244, 0.9413], ["O", 0.3496, 0.419, 0.8877], ["O", 0.2965, 0.841, 0.7564], ["O", 0.4101, 0.5888, 0.629], ["Al", 0.1126, 0.1037, 0.6563], ["Mg", 0.6859, 0.2145, 0.9398], ["O", 0.0195, 0.9605, 0.91], ["O", 0.5346, 0.8094, 0.6495], ["Mg", 0.307, 0.9131, 0.547], ["O", 0.6931, 0.5734, 0.4817], ["Al", 0.2057, 0.355, 0.5509], ["O", 0.2789, 0.7743, 0.9217], ["O", 0.4421, 0.0847, 0.7606], ["Mg", 0.7082, 0.0837, 0.8451], ["Mg", 0.7817, 0.8026, 0.7129], ["O", 0.3073, 0.4563, 0.5694], ["O", 0.5526, 0.0763, 0.8384], ["O", 0.0851, 0.7496, 0.6734], ["O", 0.6417, 0.6931, 0.9058], ["O", 0.455, 0.4668, 0.7492], ["Al", 0.4598, 0.0367, 0.8063], ["Al", 0.5461, 0.646, 0.9358], ["O", 0.8616, 0.9102, 0.4771], ["O", 0.3742, 0.3472, 0.9781], ["Mg", 0.7483, 0.8241, 0.8608], ["O", 0.9707, 0.6136, 0.8668], ["Al", 0.7357, 0.9722, 0.5728], ["O", 0.746, 0.0629, 0.5374], ["O", 0.0119, 0.5717, 0.6426], ["O", 0.4581, 0.9686, 0.9058], ["Al", 0.8671, 0.8345, 0.5164], ["O", 0.0201, 0.2013, 0.9356], ["O", 0.7972, 0.8563, 0.5592], ["Mg", 0.3305, 0.3338, 0.8364], ["O", 0.8853, 0.8168, 0.8944], ["Mg", 0.2154, 0.5693, 0.5398], ["Al", 0.9501, 0.7589, 0.7749], ["O", 0.2098, 0.2013, 0.6592], ["Al", 0.012, 0.4864, 0.681], ["O", 0.8859, 0.4617, 0.6983], ["O", 0.4642, 0.909, 0.7908], ["Mg", 0.1279, 0.9236, 0.8655], ["O", 0.67, 0.1979, 0.5935], ["O", 0.3013, 0.0224, 0.7021], ["O", 0.5002, 0.4606, 0.6741], ["O", 0.7682, 0.5101, 0.885], ["Mg", 0.1689, 0.3017, 0.765], ["Al", 0.5557, 0.7639, 0.6973], ["O", 0.3411, 0.9139, 0.9837], ["O", 0.2326, 0.3695, 0.7198], ["O", 0.9273, 0.6225, 0.5545], ["Mg", 0.4039, 0.9502, 0.7343], ["O", 0.8926, 0.885, 0.9783], ["Al", 0.8088, 0.5819, 0.5178], ["O", 0.7577, 0.2877, 0.5234], ["O", 0.4425, 0.5939, 0.9088], ["Mg", 0.1713, 0.6964, 0.8385], ["Mg", 0.3673, 0.066, 0.6535], ["Mg", 0.895, 0.2027, 0.8979], ["Mg", 0.3829, 0.3968, 0.7036], ["O", 0.0218, 0.4291, 0.7961], ["O", 0.9925, 0.265, 0.8622], ["O", 0.1455, 0.0883, 0.9828], ["O", 0.4318, 0.4531, 0.8248], ["O", 0.3945, 0.4234, 0.4916], ["O", 0.8226, 0.0743, 0.892], ["O", 0.4074, 0.0317, 0.5349], ["Al", 0.506, 0.7008, 0.8265], ["Al", 0.0828, 0.1857, 0.8398], ["O", 0.6181, 0.961, 0.5967], ["O", 0.8294, 0.2606, 0.6697], ["O", 0.8085, 0.324, 0.7542], ["O", 0.0972, 0.7672, 0.8823], ["O", 0.1477, 0.9758, 0.6438], ["O", 0.8116, 0.4229, 0.8193], ["Mg", 0.7215, 0.1756, 0.645], ["Mg", 0.3327, 0.5271, 0.7804], ["O", 0.0039, 0.013, 0.566], ["O", 0.9981, 0.8126, 0.5346], ["O", 0.5864, 0.2635, 0.6559], ["Mg", 0.9167, 0.9817, 0.8647], ["Al", 0.2923, 0.1042, 0.8706], ["O", 0.3823, 0.1764, 0.6098], ["O", 0.0794, 0.7727, 0.7586], ["Mg", 0.373, 0.1774, 0.5492], ["O", 0.182, 0.8801, 0.5752], ["O", 0.3586, 0.8487, 0.4945], ["O", 0.6217, 0.1656, 0.7294], ["Al", 0.8234, 0.4241, 0.9181], ["Mg", 0.6727, 0.7321, 0.6346], ["O", 0.2685, 0.2647, 0.522], ["O", 0.6817, 0.4073, 0.7049], ["O", 0.425, 0.2543, 0.7118], ["O", 0.0509, 0.7738, 0.9548], ["Al", 0.6846, 0.6094, 0.8703], ["Al", 0.3572, 0.6921, 0.8933], ["Mg", 0.9379, 0.0754, 0.7099], ["Mg", 0.595, 0.8686, 0.7701], ["O", 0.6466, 0.4726, 0.6261], ["O", 0.8217, 0.0254, 0.6112], ["Al", 0.8138, 0.9547, 0.7812], ["O", 0.7953, 0.9552, 0.831], ["O", 0.1585, 0.5895, 0.9314], ["Al", 0.7364, 0.4266, 0.7776], ["Mg", 0.3302, 0.9211, 0.9276], ["O", 0.3038, 0.3722, 0.6463], ["O", 0.582, 0.544, 0.9663], ["Mg", 0.8707, 0.3579, 0.5492], ["Al", 0.0458, 0.891, 0.5741], ["O", 0.2245, 0.5602, 0.6499], ["O", 0.4628, 0.2949, 0.558], ["Al", 0.4717, 0.4919, 0.8715], ["O", 0.0013, 0.1462, 0.6337], ["Al", 0.5022, 0.0847, 0.8866], ["Al", 0.2434, 0.8926, 0.6221], ["Al", 0.3775, 0.1987, 0.7545], ["O", 0.2703, 0.6304, 0.7327], ["O", 0.0573, 0.547, 0.7237], ["O", 0.3473, 0.0279, 0.835], ["Mg", 0.7147, 0.3388, 0.8528], ["O", 0.5631, 0.5881, 0.8467], ["O", 0.8806, 0.212, 0.5764], ["Mg", 0.6941, 0.2259, 0.7729], ["O", 0.5256, 0.4998, 0.5411], ["O", 0.2097, 0.2064, 0.857], ["O", 0.2466, 0.1764, 0.7557], ["O", 0.9172, 0.9529, 0.6815], ["Al", 0.1859, 0.3358, 0.6758], ["O", 0.8845, 0.4661, 0.5072], ["O", 0.5737, 0.6569, 0.5998], ["O", 0.181, 0.2874, 0.5912], ["O", 0.206, 0.8408, 0.8248], ["Al", 0.2018, 0.0691, 0.7303], ["O", 0.283, 0.7693, 0.637], ["O", 0.7163, 0.5515, 0.7597], ["O", 0.5514, 0.9225, 0.715], ["Mg", 0.3532, 0.8714, 0.8246], ["O", 0.8315, 0.8245, 0.7674], ["Al", 0.1533, 0.724, 0.9258], ["O", 0.2043, 0.3871, 0.9359], ["O", 0.6491, 0.7569, 0.736], ["Al", 0.4919, 0.3864, 0.7875], ["Al", 0.1311, 0.4618, 0.8237], ["O", 0.9222, 0.6211, 0.7812], ["Al", 0.4194, 0.7469, 0.5235], ["Mg", 0.9215, 0.3126, 0.8059], ["O", 0.6119, 0.7756, 0.8148], ["Al", 0.9347, 0.0955, 0.5933], ["Al", 0.7168, 0.0255, 0.9178], ["Al", 0.9686, 0.7446, 0.8648], ["O", 0.4327, 0.7298, 0.7111], ["Al", 0.807, 0.3547, 0.7041], ["O", 0.4156, 0.2757, 0.7933], ["Mg", 0.4346, 0.7456, 0.614], ["Mg", 0.0061, 0.526, 0.5894], ["Mg", 0.3244, 0.6582, 0.6754], ["O", 0.0537, 0.2165, 0.7914], ["Mg", 0.9418, 0.2953, 0.631], ["O", 0.0475, 0.0515, 0.8415], ["O", 0.9027, 0.0404, 0.7622], ["Al", 0.5443, 0.5641, 0.6388], ["Mg", 0.5889, 0.9474, 0.6529], ["O", 0.234, 0.4014, 0.8025], ["Al", 0.0394, 0.6842, 0.5384]]}, "structure_after_r2scan": {"lattice_angstrom": [[13.113, 0.0, 0.0], [0.0, 13.113, 0.0], [0.0, 0.0, 34.874]], "sites_fractional": [["In", 0.9621, 0.9966, 0.4546], ["In", 0.3031, 0.2915, 0.4637], ["In", 0.038, 0.4834, 0.4788], ["In", 0.2432, 0.7211, 0.4687], ["In", 0.4582, 0.9639, 0.476], ["In", 0.7522, 0.3788, 0.4757], ["In", 0.5066, 0.5249, 0.475], ["In", 0.7383, 0.6924, 0.4527], ["Sb", 0.1343, 0.3659, 0.4221], ["Sb", 0.3844, 0.1195, 0.4246], ["Sb", 0.1276, 0.8771, 0.4282], ["Sb", 0.3774, 0.6236, 0.4188], ["Sb", 0.6097, 0.398, 0.4188], ["Sb", 0.8505, 0.1591, 0.4286], ["Sb", 0.6232, 0.8678, 0.4299], ["Sb", 0.9053, 0.6027, 0.4161], ["In", 0.9925, 0.2419, 0.3769], ["In", 0.2487, 0.9995, 0.3776], ["In", 0.0056, 0.7567, 0.3763], ["In", 0.2487, 0.4992, 0.375], ["In", 0.5043, 0.2476, 0.376], ["In", 0.7515, 0.0052, 0.3812], ["In", 0.5029, 0.7565, 0.3763], ["In", 0.7545, 0.5032, 0.3736], ["Sb", 0.125, 0.125, 0.329], ["Sb", 0.375, 0.375, 0.329], ["Sb", 0.125, 0.625, 0.329], ["Sb", 0.375, 0.875, 0.329], ["Sb", 0.625, 0.125, 0.329], ["Sb", 0.875, 0.375, 0.329], ["Sb", 0.625, 0.625, 0.329], ["Sb", 0.875, 0.875, 0.329], ["In", 0.0, 0.0, 0.282], ["In", 0.25, 0.25, 0.282], ["In", 0.0, 0.5, 0.282], ["In", 0.25, 0.75, 0.282], ["In", 0.5, 0.0, 0.282], ["In", 0.75, 0.25, 0.282], ["In", 0.5, 0.5, 0.282], ["In", 0.75, 0.75, 0.282], ["Sb", 0.125, 0.375, 0.235], ["Sb", 0.375, 0.125, 0.235], ["Sb", 0.125, 0.875, 0.235], ["Sb", 0.375, 0.625, 0.235], ["Sb", 0.625, 0.375, 0.235], ["Sb", 0.875, 0.125, 0.235], ["Sb", 0.625, 0.875, 0.235], ["Sb", 0.875, 0.625, 0.235], ["In", 0.0, 0.25, 0.188], ["In", 0.25, 0.0, 0.188], ["In", 0.0, 0.75, 0.188], ["In", 0.25, 0.5, 0.188], ["In", 0.5, 0.25, 0.188], ["In", 0.75, 0.0, 0.188], ["In", 0.5, 0.75, 0.188], ["In", 0.75, 0.5, 0.188], ["Sb", 0.125, 0.125, 0.141], ["Sb", 0.375, 0.375, 0.141], ["Sb", 0.125, 0.625, 0.141], ["Sb", 0.375, 0.875, 0.141], ["Sb", 0.625, 0.125, 0.141], ["Sb", 0.875, 0.375, 0.141], ["Sb", 0.625, 0.625, 0.141], ["Sb", 0.875, 0.875, 0.141], ["In", 0.9971, 0.0038, 0.0967], ["In", 0.2498, 0.2509, 0.0939], ["In", 0.9979, 0.4985, 0.0917], ["In", 0.2586, 0.7359, 0.0939], ["In", 0.5087, 0.9951, 0.094], ["In", 0.7548, 0.2463, 0.0944], ["In", 0.4856, 0.5154, 0.0938], ["In", 0.7445, 0.7519, 0.0933], ["Sb", 0.113, 0.3557, 0.0426], ["Sb", 0.3868, 0.1303, 0.0503], ["Sb", 0.1276, 0.8738, 0.0563], ["Sb", 0.3552, 0.612, 0.0369], ["Sb", 0.6223, 0.3837, 0.056], ["Sb", 0.8841, 0.1236, 0.0452], ["Sb", 0.6186, 0.8679, 0.0422], ["Sb", 0.8671, 0.6258, 0.0432], ["In", 0.039, 0.1934, 0.9926], ["In", 0.2505, 0.0028, 0.0129], ["In", 0.9897, 0.7761, 0.0089], ["In", 0.2471, 0.4288, 0.987], ["In", 0.4898, 0.2803, 0.007], ["In", 0.7809, 0.9726, 0.0036], ["In", 0.4378, 0.7917, 0.0007], ["In", 0.7138, 0.5151, 0.0031], ["Al", 0.3561, 0.709, 0.7473], ["O", 0.6039, 0.6244, 0.6736], ["O", 0.8257, 0.7016, 0.5024], ["Mg", 0.3495, 0.2959, 0.9214], ["O", 0.1362, 0.5754, 0.801], ["O", 0.4313, 0.7584, 0.8603], ["O", 0.6968, 0.9695, 0.7596], ["Mg", 0.5892, 0.5175, 0.7176], ["O", 0.7374, 0.8377, 0.6581], ["Mg", 0.1473, 0.66, 0.6275], ["O", 0.9891, 0.808, 0.6076], ["O", 0.5675, 0.4115, 0.8933], ["O", 0.6234, 0.107, 0.9005], ["Mg", 0.94, 0.6807, 0.6552], ["O", 0.5443, 0.6653, 0.511], ["O", 0.9751, 0.8012, 0.8216], ["Al", 0.5316, 0.1755, 0.6891], ["O", 0.813, 0.6529, 0.6218], ["O", 0.7669, 0.6629, 0.8371], ["Al", 0.8084, 0.9482, 0.652], ["Mg", 0.1051, 0.0594, 0.9267], ["O", 0.063, 0.3551, 0.6643], ["O", 0.6269, 0.3484, 0.789], ["O", 0.2264, 0.0021, 0.8975], ["O", 0.1491, 0.9749, 0.762], ["Al", 0.3164, 0.481, 0.6193], ["Mg", 0.8623, 0.5445, 0.8338], ["O", 0.8834, 0.6902, 0.7049], ["Al", 0.9575, 0.8526, 0.9322], ["Mg", 0.5331, 0.217, 0.599], ["Al", 0.2781, 0.2415, 0.6172], ["Mg", 0.8723, 0.7349, 0.5827], ["O", 0.4327, 0.8039, 0.5614], ["Mg", 0.0363, 0.0512, 0.7827], ["Al", 0.6038, 0.5865, 0.5499], ["Mg", 0.1314, 0.6687, 0.7163], ["O", 0.7327, 0.5507, 0.5544], ["Mg", 0.5463, 0.8335, 0.9023], ["Al", 0.6123, 0.3776, 0.6598], ["O", 0.6787, 0.8967, 0.898], ["Al", 0.429, 0.3933, 0.538], ["O", 0.7554, 0.1964, 0.8199], ["Mg", 0.7844, 0.5095, 0.6058], ["O", 0.3225, 0.6496, 0.516], ["Mg", 0.8469, 0.5668, 0.7267], ["O", 0.731, 0.0662, 0.9609], ["O", 0.407, 0.6574, 0.79], ["O", 0.125, 0.4327, 0.5294], ["O", 0.1257, 0.6233, 0.5723], ["O", 0.0855, 0.0844, 0.7023], ["O", 0.5832, 0.2911, 0.9594], ["O", 0.1134, 0.6264, 0.4944], ["Mg", 0.0663, 0.3217, 0.9051], ["O", 0.7415, 0.4255, 0.9555], ["Mg", 0.0297, 0.527, 0.9043], ["O", 0.9515, 0.4144, 0.9219], ["Al", 0.176, 0.8487, 0.7722], ["Al", 0.2339, 0.4843, 0.897], ["O", 0.5113, 0.0647, 0.6623], ["O", 0.3951, 0.1628, 0.8907], ["O", 0.906, 0.4079, 0.5959], ["O", 0.2685, 0.6001, 0.8674], ["Al", 0.7536, 0.1747, 0.5504], ["O", 0.4944, 0.7528, 0.948], ["O", 0.72, 0.0322, 0.6751], ["Mg", 0.4863, 0.9404, 0.5771], ["O", 0.7785, 0.2857, 0.902], ["Mg", 0.7139, 0.6836, 0.7823], ["Al", 0.0347, 0.5367, 0.77], ["O", 0.1243, 0.4402, 0.8703], ["O", 0.3544, 0.9497, 0.6067], ["Al", 0.6414, 0.0179, 0.7179], ["Mg", 0.0405, 0.8687, 0.6576], ["Al", 0.608, 0.4136, 0.9404], ["O", 0.3476, 0.4084, 0.8844], ["O", 0.2944, 0.8261, 0.7507], ["O", 0.4141, 0.5752, 0.6247], ["Al", 0.1136, 0.0908, 0.6527], ["Mg", 0.6834, 0.2027, 0.9367], ["O", 0.0206, 0.9491, 0.9078], ["O", 0.5374, 0.7961, 0.6456], ["Mg", 0.3149, 0.8989, 0.5453], ["O", 0.7184, 0.5438, 0.4798], ["Al", 0.2086, 0.3413, 0.5479], ["O", 0.2786, 0.7632, 0.9197], ["O", 0.4414, 0.0716, 0.7567], ["Mg", 0.7085, 0.0702, 0.8418], ["Mg", 0.7818, 0.789, 0.7102], ["O", 0.3122, 0.4393, 0.5667], ["O", 0.5524, 0.0633, 0.8346], ["O", 0.0883, 0.7366, 0.6706], ["O", 0.6405, 0.6785, 0.9046], ["O", 0.46, 0.4531, 0.7462], ["Al", 0.4586, 0.0252, 0.8026], ["Al", 0.5436, 0.6338, 0.9345], ["O", 0.8642, 0.8905, 0.4713], ["O", 0.3739, 0.3402, 0.9749], ["Mg", 0.7486, 0.8112, 0.8589], ["O", 0.9678, 0.6027, 0.8651], ["Al", 0.7399, 0.9637, 0.5693], ["O", 0.7482, 0.052, 0.5327], ["O", 0.0157, 0.5592, 0.64], ["O", 0.4576, 0.9554, 0.9019], ["Al", 0.8715, 0.8246, 0.5132], ["O", 0.0197, 0.1906, 0.933], ["O", 0.8029, 0.8487, 0.5556], ["Mg", 0.334, 0.3223, 0.8335], ["O", 0.8857, 0.8055, 0.893], ["Mg", 0.2232, 0.5564, 0.5372], ["Al", 0.9527, 0.7476, 0.7754], ["O", 0.2084, 0.1901, 0.6563], ["Al", 0.0142, 0.4753, 0.6789], ["O", 0.8874, 0.4497, 0.6948], ["O", 0.4612, 0.8965, 0.7877], ["Mg", 0.1281, 0.9115, 0.8633], ["O", 0.6729, 0.1827, 0.5895], ["O", 0.3017, 0.0085, 0.6976], ["O", 0.5013, 0.4476, 0.6702], ["O", 0.7653, 0.4949, 0.8812], ["Mg", 0.1721, 0.2901, 0.7625], ["Al", 0.5573, 0.7495, 0.6935], ["O", 0.3421, 0.9066, 0.9813], ["O", 0.2385, 0.3581, 0.7176], ["O", 0.9354, 0.6058, 0.5499], ["Mg", 0.4033, 0.9367, 0.7307], ["O", 0.8938, 0.8778, 0.9766], ["Al", 0.8228, 0.571, 0.5185], ["O", 0.7587, 0.2867, 0.522], ["O", 0.4396, 0.5828, 0.9074], ["Mg", 0.1729, 0.6852, 0.8359], ["Mg", 0.3679, 0.0509, 0.6488], ["Mg", 0.8953, 0.1901, 0.8955], ["Mg", 0.3877, 0.3833, 0.701], ["O", 0.0265, 0.4154, 0.7921], ["O", 0.9916, 0.2528, 0.8592], ["O", 0.1476, 0.0817, 0.9798], ["O", 0.4351, 0.4392, 0.8224], ["O", 0.389, 0.4085, 0.4891], ["O", 0.8229, 0.0616, 0.8891], ["O", 0.4153, 0.0165, 0.5316], ["Al", 0.5047, 0.6886, 0.8238], ["Al", 0.0829, 0.1739, 0.8375], ["O", 0.6239, 0.9472, 0.5934], ["O", 0.8304, 0.2508, 0.6654], ["O", 0.8094, 0.3107, 0.7504], ["O", 0.0984, 0.7549, 0.8803], ["O", 0.1491, 0.9634, 0.6387], ["O", 0.8174, 0.409, 0.8157], ["Mg", 0.7249, 0.1631, 0.6411], ["Mg", 0.336, 0.5135, 0.7768], ["O", 0.0055, 0.0001, 0.5608], ["O", 0.0019, 0.7992, 0.5308], ["O", 0.5886, 0.2497, 0.6523], ["Mg", 0.9171, 0.9682, 0.8623], ["Al", 0.2921, 0.0932, 0.8681], ["O", 0.3784, 0.1626, 0.6055], ["O", 0.0792, 0.7622, 0.7571], ["Mg", 0.3747, 0.1604, 0.5464], ["O", 0.1856, 0.8654, 0.5706], ["O", 0.3675, 0.8338, 0.4912], ["O", 0.6231, 0.1503, 0.7256], ["Al", 0.821, 0.4117, 0.9151], ["Mg", 0.6766, 0.7181, 0.6307], ["O", 0.2704, 0.249, 0.5195], ["O", 0.6833, 0.3952, 0.7011], ["O", 0.4279, 0.2401, 0.7078], ["O", 0.0509, 0.7635, 0.953], ["Al", 0.6819, 0.5964, 0.8683], ["Al", 0.3559, 0.6803, 0.8913], ["Mg", 0.9421, 0.0533, 0.7086], ["Mg", 0.5926, 0.8551, 0.7669], ["O", 0.6487, 0.4576, 0.6226], ["O", 0.8259, 0.0136, 0.6078], ["Al", 0.8157, 0.938, 0.7793], ["O", 0.7953, 0.9405, 0.8288], ["O", 0.1584, 0.5774, 0.9294], ["Al", 0.7398, 0.4132, 0.7748], ["Mg", 0.3306, 0.9105, 0.9253], ["O", 0.3053, 0.3579, 0.6429], ["O", 0.5799, 0.533, 0.9657], ["Mg", 0.8803, 0.338, 0.5486], ["Al", 0.0501, 0.8796, 0.5701], ["O", 0.2287, 0.5465, 0.6463], ["O", 0.4682, 0.2758, 0.5535], ["Al", 0.47, 0.481, 0.8695], ["O", 0.0048, 0.1347, 0.6289], ["Al", 0.5021, 0.0717, 0.8829], ["Al", 0.2448, 0.8787, 0.6182], ["Al", 0.379, 0.1867, 0.7506], ["O", 0.2723, 0.6163, 0.7294], ["O", 0.0576, 0.5373, 0.7212], ["O", 0.3474, 0.019, 0.8319], ["Mg", 0.7214, 0.3231, 0.8485], ["O", 0.5604, 0.5771, 0.845], ["O", 0.8836, 0.1962, 0.5704], ["Mg", 0.695, 0.2131, 0.7693], ["O", 0.5278, 0.4817, 0.5357], ["O", 0.2087, 0.1946, 0.8551], ["O", 0.2479, 0.1645, 0.7512], ["O", 0.9206, 0.9379, 0.6773], ["Al", 0.1899, 0.3241, 0.674], ["O", 0.8909, 0.4478, 0.504], ["O", 0.5783, 0.6405, 0.5951], ["O", 0.1785, 0.2753, 0.5879], ["O", 0.2087, 0.8299, 0.8221], ["Al", 0.2038, 0.0559, 0.7266], ["O", 0.2856, 0.7557, 0.6328], ["O", 0.7188, 0.538, 0.7571], ["O", 0.5533, 0.9122, 0.7112], ["Mg", 0.3556, 0.8627, 0.825], ["O", 0.8338, 0.8084, 0.7651], ["Al", 0.1533, 0.7124, 0.924], ["O", 0.2031, 0.3753, 0.9329], ["O", 0.6487, 0.7438, 0.7327], ["Al", 0.4953, 0.3737, 0.785], ["Al", 0.1333, 0.4499, 0.8208], ["O", 0.9241, 0.6102, 0.7789], ["Al", 0.4286, 0.7313, 0.5198], ["Mg", 0.9264, 0.2998, 0.8026], ["O", 0.6101, 0.7629, 0.8114], ["Al", 0.9378, 0.083, 0.5891], ["Al", 0.7169, 0.0136, 0.9149], ["Al", 0.9692, 0.7332, 0.8639], ["O", 0.4345, 0.7162, 0.7076], ["Al", 0.8083, 0.3428, 0.7006], ["O", 0.4173, 0.2636, 0.7895], ["Mg", 0.4376, 0.7307, 0.6108], ["Mg", 0.0118, 0.513, 0.5875], ["Mg", 0.3259, 0.6449, 0.6726], ["O", 0.0563, 0.203, 0.7887], ["Mg", 0.9493, 0.2835, 0.6304], ["O", 0.0482, 0.0396, 0.8395], ["O", 0.907, 0.0209, 0.7605], ["Al", 0.5477, 0.5501, 0.6352], ["Mg", 0.5924, 0.9343, 0.6501], ["O", 0.2367, 0.3897, 0.8], ["Al", 0.047, 0.6724, 0.5357]]}, "definitions": "The barrier for holes is the channel's valence edge less the insulator's, and that for electrons is the insulator's conduction edge less the channel's. By our own rule, the glass's valence edge passes over one filled level for every 20 anions, which in oxides usually puts it 0.2 to 0.7 eV under the highest, and with nitrogen can put it further. Its conduction edge passes over up to as many empty levels that are spread over fewer than ten atoms.", "notes_on_the_results": {"caveats": ["The channel has next to no gap in this calculation, and any that the real one has would lower the barrier for electrons."]}, "run_times": ["r²SCAN and HSE06 on the channel's crystal in our DFT code (8 atoms): 59 s on 16 vCPUs (AMD EPYC).", "melt, quench and vibrations of the glass with PET-MAD, 6 runs (126 atoms): 1,269 to 2,663 s each on 4 vCPUs (AMD EPYC, Intel Xeon).", "r²SCAN relaxation of the glass in our DFT code, 6 runs (126 atoms): 90 to 244 s each on 16 vCPUs (AMD EPYC, Intel Xeon).", "levels of the glass in our DFT code, once with HSE06 and twice with dielectric-dependent PBE0, 6 runs (126 atoms): 185 to 324 s each on 16 vCPUs (AMD EPYC).", "melt and quench of the insulator on the channel with PET-MAD, 10 runs (325 atoms): 1,461 to 1,950 s each on 16 vCPUs (AMD EPYC, Intel Xeon).", "r²SCAN relaxation of the stack in our DFT code, 10 runs (325 atoms): 533 to 890 s each on 16 vCPUs (AMD EPYC, Intel Xeon)."]}